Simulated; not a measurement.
{"formula": "ScNbNi2Sn2", "space_group": "R3m", "property": "Seebeck coefficient against doping and temperature", "of": {"carriers": "holes"}, "method": {"name": "Boltzmann equation at a constant relaxation time, on HSE06's bands with spin–orbit coupling, as our own script fitted them to its levels and r²SCAN's", "program": "The DFT code and BoltzTraP2 26.3.1", "known_error": "In our tests on 16 doped crystals with gaps under 1 eV in r²SCAN, it missed 66 measured coefficients by 20 μV/K in the median, and nine in ten by under 70."}, "notes": ["BoltzTraP2 interpolated the bands from 364 k-points that symmetry leaves distinct, and misses further points near the edges by about 1 meV.", "In an intermetallic compound of a transition metal, HSE06 can make the gap far too wide.", "The undoped values hang on the gap, and the coefficient above all on the assumption that electrons and holes have the same relaxation time. At 300 K they hold only for a perfect crystal, since a real one's defects can outnumber so few carriers. At 300 K the coefficient can be tens of μV/K off, since the sums count no state over 18 kT from the Fermi level.", "Each mass is that of one parabolic band with as many holes and the same conductivity or Seebeck coefficient. Those are of the holes alone, and count the undoped crystal's own among them.", "While one sign of carrier conducts, the coefficient depends on how the relaxation time changes with energy, and not on its length. The second set of values has scattering in proportion to the density of states, which in doped crystals missed measurements by more, nearly always falling short, and sometimes had the wrong sign.", "Doping only moves the Fermi level in the static crystal's bands, which is crude at 10²¹ per cm³. Phonon drag and polarons are left out, and whether the crystal can be so doped or so heated isn't calculated.", "The remaining notes are on the crystal's structure and ground state.", "In an intermetallic compound, boride, carbide or silicide of a transition metal, the gap in r²SCAN can be too wide as well as too narrow."], "caution": "Some of these results are doubtful; see the notes after them.", "structure": {"cell": {"a": 4.255, "c": 20.932}, "sites": [["Sc", "3a", 0, 0, 0], ["Nb", "3a", 0, 0, 0.4976], ["Ni", "3a", 0, 0, 0.3787], ["Ni", "3a", 0, 0, 0.8703], ["Sn", "3a", 0, 0, 0.2492], ["Sn", "3a", 0, 0, 0.7491]], "relaxed_in": "r²SCAN", "starting_structure": "a calculated one from the Materials Project"}, "values": {"net_doping_per_cm3": [1e+18, 1e+19, 1e+20, 1e+21], "seebeck_coefficient_microvolt_per_K": {"300 K": [602, 404, 214, 69], "600 K": [158, 480, 300, 125], "900 K": [-150, 55, 332, 165]}, "seebeck_coefficient_with_scattering_by_density_of_states_microvolt_per_K": {"300 K": [539, 343, 165, 44], "600 K": [30, 422, 249, 89], "900 K": [-218, -50, 276, 124]}, "seebeck_coefficient_by_axis_microvolt_per_K": {"a": {"300 K": [602, 404, 214, 66], "600 K": [265, 482, 296, 120], "900 K": [-70, 133, 331, 158]}, "c": {"300 K": [613, 417, 234, 139], "600 K": [-510, 449, 391, 217], "900 K": [-421, -340, 345, 245]}}, "conductivity_over_relaxation_time_1e18_per_ohm_m_s": {"300 K": [0.024, 0.24, 2.3, 20], "600 K": [0.046, 0.22, 2.1, 20], "900 K": [0.56, 0.54, 2.0, 19]}, "conductivity_over_relaxation_time_by_axis_1e18_per_ohm_m_s": {"a": {"300 K": [0.035, 0.35, 3.4, 29], "600 K": [0.06, 0.32, 3.1, 28], "900 K": [0.65, 0.67, 2.9, 26]}, "c": {"300 K": [0.0016, 0.016, 0.16, 2.1], "600 K": [0.019, 0.024, 0.22, 3.2], "900 K": [0.38, 0.27, 0.36, 4.2]}}, "undoped_seebeck_coefficient_microvolt_per_K": {"300 K": -384, "600 K": -230, "900 K": -171}, "undoped_seebeck_coefficient_with_scattering_by_density_of_states_microvolt_per_K": {"300 K": -480, "600 K": -313, "900 K": -234}, "undoped_seebeck_coefficient_by_axis_microvolt_per_K": {"a": {"300 K": -169, "600 K": -116, "900 K": -94}, "c": {"300 K": -1113, "600 K": -615, "900 K": -425}}, "undoped_conductivity_over_relaxation_time_1e18_per_ohm_m_s": {"300 K": 5.2e-05, "600 K": 0.047, "900 K": 0.57}, "undoped_conductivity_over_relaxation_time_by_axis_1e18_per_ohm_m_s": {"a": {"300 K": 6e-05, "600 K": 0.055, "900 K": 0.65}, "c": {"300 K": 3.5e-05, "600 K": 0.033, "900 K": 0.39}}, "undoped_carriers_of_each_sign_per_cm3": {"300 K": 740000000000000.0, "600 K": 7.1e+17, "900 K": 9.1e+18}, "fermi_level_below_the_valence_band_top_eV": {"300 K": [-0.11, -0.05, 0.01, 0.14], "600 K": [-0.27, -0.17, -0.04, 0.13], "900 K": [-0.31, -0.27, -0.12, 0.1]}, "conductivity_mass_in_electron_masses": {"300 K": [1.2, 1.2, 1.2, 1.4], "600 K": [1.3, 1.3, 1.3, 1.4], "900 K": [1.4, 1.4, 1.4, 1.5]}, "seebeck_mass_in_electron_masses": {"300 K": [2.3, 2.3, 2.3, 2.4], "600 K": [2.4, 2.4, 2.4, 2.4], "900 K": [2.3, 2.3, 2.3, 2.3]}, "highest_power_factor_over_relaxation_time_1e10_W_per_m_K2_s": {"300 K": 12, "600 K": 31, "900 K": 51}, "doping_at_that_power_factor_per_cm3": {"300 K": 3e+20, "600 K": 7e+20, "900 K": 1e+21}, "seebeck_coefficient_at_that_power_factor_microvolt_per_K": {"300 K": 139, "600 K": 145, "900 K": 165}, "gap_of_these_bands_eV": 0.6}, "ground_state": {"method": "r²SCAN", "program": "dft", "energy_above_hull_meV_per_atom": 0, "magnetic_order": "none"}, "notes_on_the_results": {"notes": ["The bands are r²SCAN's, corrected by a fit to HSE06's own levels at 56 k-points. Near the edges the fit misses a point that is left out of it by about 4 meV, on average.", "The bands have a gap of 0.60 eV, against a gap of 0.51 eV in r²SCAN with spin–orbit coupling. HSE06 was made self-consistent on a thin k-mesh, which can widen a narrow gap by about 0.05 eV.", "Within 0.3 eV of their top, the valence bands have maxima at the zone-boundary point k = (0, 0, 1.5) (one valley), at Γ (one valley, 0.08 eV lower) and at Γ (one valley, 0.21 eV lower). Here k is in the reciprocal axes of the conventional cell. Valleys with a barrier of under 15 meV between them count as one.", "The undoped crystal's own electrons and holes change the coefficient by 10 μV/K or more up to 10¹⁹ per cm³ at 600 K and up to 10²⁰ at 900 K, and the second set's often at heavier doping and lower temperature too. Those values, of which some even have their sign reversed, hang on the gap, and on giving electrons and holes the same relaxation time.", "The values without an axis are for grains of all orientations side by side. It can conduct under 5% as well along c as it does at best, so the coefficient there is of little use, and a few carriers of the other sign can set it.", "The highest power factor is sought among the dopings of 10¹⁷ to 10²¹ per cm³ that give the coefficient the carriers' own sign, and leave the Fermi level within 0.5 eV of the gap. At 900 K it is still rising at one of those limits."]}, "run_times": {"this_property": ["r²SCAN+SOC single point with band energies, 5 runs (6 atoms, 196 k-points): from 13 s (bands at 48 k-points) to 25 s (bands at 79 k-points) on 16 vCPUs (AMD EPYC), summing to 90 s.", "r²SCAN+SOC single point with band energies, 2 runs (6 atoms, 196 k-points): 20 s (bands at 8 k-points) and 23 s (bands at 10 k-points) on 4 vCPUs (AMD EPYC).", "Gaussian-process model of a hybrid's correction to the bands, 3 runs: 2 to 3 s each on 4 vCPUs (Intel Xeon), summing to 7 s.", "HSE06+SOC single point with band energies, 2 runs (6 atoms, 32 k-points, light settings): 84 s (bands at 20 k-points) and 2.2 min (bands at 28 k-points) on 16 vCPUs (AMD EPYC).", "BoltzTraP2, band interpolation and Boltzmann transport (6 atoms, 14 bands, 364 irreducible k-points): 10 s on 4 vCPUs (Intel Xeon).", "BoltzTraP2, band interpolation and search for valleys (6 atoms, 14 bands, 364 irreducible k-points): 4 s on 4 vCPUs (Intel Xeon).", "Together these used 87 vCPU-minutes."]}}